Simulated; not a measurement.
{"property": "capture of carriers at a defect's level", "host": "β-Si₃N₄", "formula": "Si3N4", "space_group": "P6_3/m", "defect": "C on a site of N next to P on a site of Si", "symbol": "C_N–P_Si", "level": "(-1/-2)", "lies_on": "site 2 of N's 2 kinds (3 Si at a mean 1.74 Å in the crystal)", "method": "Every value is calculated by DFT, and not measured, in our plane-wave PAW DFT code. Each is under its method's name: the screened hybrid HSE06; DD-r²SCAN, which is r²SCAN with a share of 1/ε∞ = 0.248 of unscreened exact exchange; the middle-range hybrid HISS; or plain r²SCAN, whose gap is too narrow. The cell has 168 sites, on r²SCAN's lattice, with one mean-value k-point and smooth cutoffs centred on 480 eV (HSE06 and HISS) and 510 eV (DD-r²SCAN and r²SCAN). Each charge's start came from a search of many sites, shapes and spins in r²SCAN and HSE06, on an earlier build. HSE06 relaxed those starts. To find two states that a downhill path joins, one charge's structure is then given the other charge and relaxed. Each method relaxed both states at those spins, and followed each along the line through the minima, with closed shells kept unpolarised. Lower electronic states were searched for at both minima's structures, and not at the other points. The points take a looser SCF tolerance than the default, which moved a test's energy by under 0.2 meV. Where the carrier leaves its orbital on the defect, the difference of the two curves is extended as a straight line. Levels have Kumagai and Oba's correction (Phys. Rev. B 89, 195205), and count from that method's own band edges. The ions beyond the cell are added, as a second vibration that a point charge displaces, to the relaxation energies, Huang–Rhys factors, light, barriers and cross-sections. Cross-sections follow Alkauskas, Yan and Van de Walle (Phys. Rev. B 90, 075202), on each method's anharmonic curves. All take HSE06's electron–phonon coupling with the bands within 26 meV of the edge, uncorrected for the cell's charge, and a point charge's Sommerfeld factor at HSE06's harmonic mean mass. That analysis is by our own code. There is no spin–orbit coupling, dispersion term, vibrational entropy or narrowing of the gap by vibrations.", "lab_check": {"result": "This kind missed most of the marks that were set before it was compared with measurements. Only its levels passed. The figures are HSE06's, mostly for Si, Ge and GaN, and no gate oxide or silicon nitride was checked.", "levels": "Passed in HSE06 and DD-r²SCAN, and missed in the other two. 55 of 57 were found, and missed by 0.13 eV on average (10% of the gap), and by up to 0.67. DD-r²SCAN's missed by 0.13, HISS's by 0.18 and r²SCAN's by 0.28. Differences within a host missed by 0.14 eV, which is 90% of their mean size, though those over 0.2 eV had the right sign in 93% of pairs. The only three in oxides (Ga₂O₃ and ZnO) were all about 0.4 eV too shallow (34 to 71% of their depth). HSE06's gaps of GaN and AlN are 8% too narrow, and the other hybrids' 5 to 16% too wide. Oxides' gaps may be further off.", "relaxation_energies": "Missed. 20 were too large by 0.17 eV on average (53% of the measured mean), as an offset and not a factor, and the other hybrids' were larger still. In GaN about 0.07 eV of that comes from how the measured ones are defined. Changes within a host were good to 28%, and those over 0.1 eV had the right sign in 96% of pairs. Ten phonon energies were 37% too low, largely as they leave out the ions beyond the cell.", "light": "Missed. All 16 energies were too low, by 0.45 eV on average (17%; DD-r²SCAN's missed by 12% and HISS's by 11%) and by up to 1.3 in ZnO, though changes over 0.2 eV within a host all had the right sign. Ten widths in GaN were within 11% on average, but their order was unreliable.", "cross_sections": "Missed badly. 30 of 44 got a value. The 16 that release under three times their relaxation energy were off by a median factor of 10, and by up to 10⁵. The other 14 were off by a median factor of about 6,000, and by up to 10¹⁰ or more, nearly all too low, as were all 7 at attractive centres.", "barriers": "Missed. The cross-sections' own had a value for only 11, which missed by 0.02 eV on average, or as much as their size. Of the 16 classical barriers on the curves, 8 were under 0.1 eV, and the rest were 0.12 to 2.3 eV. So a high barrier or a small cross-section here doesn't show that the real capture is slow."}, "known_error": "A random sample, of 69 levels of 25 defects, was repeated in HSE06 in a cell about twice as large, at one k-point. In gaps over 2 eV the levels moved by 0.3% of the gap on average, the relaxation energies by 1.5% of their mean and the barriers by 5% of theirs. In narrower gaps those were 1.3%, 7% and 27%, the last mostly in a few cases. Cross-sections typically moved under twofold, but at worst by over 10⁵ (in Ge). By the later, fuller set of those repeats, about one in nine distances between the minima, and one in seven Huang–Rhys factors, moved by 10% or more. Searching 26 crossings in all coordinates changed their barriers by about 20% of their mean, and lowered 5 by over 0.1 eV. In a small cell, VASP's HSE06 repeated 172 sums of the two relaxation energies to 0.3% of their mean in the wider gaps, and to 0.5% in the narrower. In one more it ended in another electronic state, and was 55% higher. A barrier that rests on an extended curve is rough. Searching 61 defects again, with three times the random moves, found a lower state at 7 of their 183 stable charges (4%).", "definitions": "Q is the mass-weighted distance along the straight line from the higher charge's minimum (x = 0) to the lower's (x = 1). A charge's relaxation energy is its energy at the other's structure above its own minimum. Its phonon energy is from the cell's curvature along Q about that minimum, and its Huang–Rhys factor counts the phonons in its relaxation. A barrier on the curves is the least classical energy at which the two states meet, with the carrier at its band's edge. Tunnelling or a crossing off the line can make a real activation energy far lower, and a repulsive centre's field adds to it. Marcus's is (released − λ)²/4λ, for the mean relaxation energy λ, where the two are within twofold. A capture is inverted if it releases more than the final charge's relaxation energy. Light's energies are vertical ones, between the level and that band's edge. They're given where they lie in the gap and both charges keep the carrier on the defect, and don't show that it glows. A width is at half height, for a Gaussian. It takes one vibration along the line for all those in the cell, and so is narrower than they would give wherever soft and stiff ones both take part. A cross-section is for direct capture by many phonons alone, into one final structure, and is the coefficient over √(3kT/m), with the density-of-states mass. It leaves out capture through excited or hydrogen-like states, other vibrations, Auger capture and light, so a real one can be far larger. The carrier is taken to be in its band, though many oxides trap holes by themselves. A host's atom between the sites, with an empty site beside it, has sometimes just swung aside by about 1 Å, with its bonds whole. A small v is a vacancy.", "notes_with_values_in_HSE06_unless_they_name_another_method": ["Some of these results are doubtful; see the notes after them."], "band_gap_eV": {"HSE06": 5.77, "DD-r²SCAN": 6.95, "HISS": 6.62, "r²SCAN": 4.99}, "level_above_valence_band_eV": {"HSE06": 5.01, "DD-r²SCAN": 5.43, "HISS": 5.32, "r²SCAN": 4.48}, "distance_between_the_minima_u½Å": {"HSE06": 2.24, "DD-r²SCAN": 5.06, "HISS": 5.1, "r²SCAN": 2.29}, "longest_move_of_an_atom_Å": {"HSE06": 0.22, "DD-r²SCAN": 0.96, "HISS": 0.97, "r²SCAN": 0.23}, "part_of_each_relaxation_energy_from_ions_beyond_the_cell_eV": 0.21, "states": [{"charge": -1, "net_spin_μB": 1, "structure_in_HSE06": "One C lies on a 3-fold site of N, with 1 P at 1.71 Å and 2 Si at 1.78 Å. One P lies on a 4-fold site of Si, with 1 C at 1.71 Å and 3 N at 1.72 to 1.82 Å. Those two atoms are 1.71 Å apart.", "relaxation_energy_eV": {"HSE06": 1.6, "DD-r²SCAN": 2.68, "HISS": 2.7, "r²SCAN": 1.58}, "phonon_energy_meV": {"HSE06": 44, "DD-r²SCAN": 53, "HISS": 54, "r²SCAN": 43}, "Huang_Rhys_factor": {"HSE06": 33.0, "DD-r²SCAN": 48.0, "HISS": 48.0, "r²SCAN": 33.0}}, {"charge": -2, "net_spin_μB": 0, "structure_in_HSE06": "One C lies on a 3-fold site of N, with 1 P at 1.79 Å and 2 Si at 1.79 Å. One P lies 0.37 Å from a 4-fold site of Si, with 1 C at 1.79 Å and 3 N at 1.80 to 1.86 Å. Those two atoms are 1.79 Å apart.", "relaxation_energy_eV": {"HSE06": 1.3, "DD-r²SCAN": 1.65, "HISS": 1.76, "r²SCAN": 1.19}, "phonon_energy_meV": {"HSE06": 52, "DD-r²SCAN": 48, "HISS": 49, "r²SCAN": 50}, "Huang_Rhys_factor": {"HSE06": 23.0, "DD-r²SCAN": 32.0, "HISS": 33.0, "r²SCAN": 21.0}}], "electron_capture": {"reaction": "C_N–P_Si(-1) + e⁻ → C_N–P_Si(-2)", "centre": "repulsive", "energy_released_eV": {"HSE06": 0.76, "DD-r²SCAN": 1.52, "HISS": 1.31, "r²SCAN": 0.51}, "barrier_on_the_curves_eV": {"HSE06": 0.08, "DD-r²SCAN": 0.01, "HISS": 0.09}, "Marcus's_barrier_eV": {"HSE06": 0.08, "DD-r²SCAN": 0.05, "HISS": 0.1, "r²SCAN": 0.14}, "absorbed_light_that_frees_the_carrier_eV": {"HSE06": 2.36, "DD-r²SCAN": 4.2, "HISS": 4.01, "r²SCAN": 2.09}, "direct_multiphonon_cross_section_at_300_K_cm²": {"HSE06": 1.7e-17, "r²SCAN": 1.9e-18}, "in_HSE06": {"coupling_eV_per_u½Å": 0.12, "coupling_taken_at": "C_N–P_Si(-2)", "Sommerfeld_factor_at_300_K": 0.0019, "coefficient_at_300_K_cm³_per_s": 2.4e-10, "cross_section_cm²": {"150 K": 1.6e-18, "450 K": 5.7e-17}, "its_activation_energy_near_300_K_eV": 0.08}}, "hole_capture": {"reaction": "C_N–P_Si(-2) + h⁺ → C_N–P_Si(-1)", "centre": "attractive", "energy_released_eV": {"HSE06": 5.01, "DD-r²SCAN": 5.43, "HISS": 5.32, "r²SCAN": 4.48}, "barrier_rests_on_an_extended_curve_in": "HSE06 and r²SCAN", "barrier_on_the_curves_eV": {"DD-r²SCAN": "over 2.5", "HISS": "not found, as the level stops moving"}, "Marcus's_barrier_eV": {"HSE06": 2.18, "DD-r²SCAN": 1.24, "HISS": 1.07, "r²SCAN": 1.73}, "emitted_light_eV": {"HSE06": 3.4, "DD-r²SCAN": 2.76, "HISS": 2.62, "r²SCAN": 2.9}, "its_width_at_0_K_eV": {"HSE06": 0.73, "DD-r²SCAN": 0.46, "HISS": 0.45, "r²SCAN": 0.72}, "doubts_on_the_cross_section": "In HSE06 the capture releases over three times its relaxation energy, where one vibration gives far too little, and other routes usually take over. An attractive centre often captures much faster through its hydrogen-like states.", "direct_multiphonon_cross_section_at_300_K_cm²": {"HSE06": "under 1e-24", "r²SCAN": "under 1e-24"}, "in_HSE06": {"coupling_eV_per_u½Å": 0.0018, "coupling_taken_at": "C_N–P_Si(-1)", "Sommerfeld_factor_at_300_K": 41.0}}, "agreement_between_methods": {"the_level_lies": {"in the gap's upper half": "HSE06, DD-r²SCAN, HISS and r²SCAN"}, "the_lower_barrier_on_the_curves_is": {"the electron's": "HSE06, DD-r²SCAN and r²SCAN"}, "the_electron's_capture_is": {"not inverted": "HSE06, DD-r²SCAN, HISS and r²SCAN"}, "the_hole's_capture_is": {"inverted": "HSE06, DD-r²SCAN, HISS and r²SCAN"}, "range_of_λ_among_the_hybrids_as_percent_of_its_mean": 40}, "atoms_in_HSE06": {"orbital_that_takes_the_carrier": "By Löwdin's projections at x = 0.5 and one k-point, which can make like atoms differ, it has 40% on P1 (mostly p), 15% on N3 (mostly p) and 15% on N2 (mostly p), and 3% on the half of the atoms that is furthest from the defect.", "bonds_and_near_distances_that_change_most_Å_from_-1_to_-2": ["C1–P1 1.712 → 1.790", "N1–P1 1.724 → 1.797", "Si3–N4 1.748 → 1.810", "N5–Si4 1.747 → 1.808", "Si6–N3 1.677 → 1.628", "Si5–N2 1.677 → 1.628"], "columns": "atom | place at x = 0, in Å from the defect's middle | move to x = 1, in Å | moments at x = 0 and 1, in μB | Bader charges likewise", "nearest_atoms": ["C1 | -0.13 0.85 0.00 | 0.06 -0.07 0.00 | 0.02 0.00 | -2.71 -2.64", "P1 | 0.13 -0.85 0.00 | 0.18 -0.13 0.00 | 0.36 0.00 | 2.61 1.99", "N1 | -1.49 -1.46 0.00 | 0.07 -0.04 0.00 | 0.02 0.00 | -2.31 -2.28", "Si1 | -0.17 1.87 -1.46 | 0.02 -0.05 0.01 | 0.01 0.00 | 3.12 3.10", "Si2 | -0.17 1.87 1.46 | 0.02 -0.05 -0.01 | 0.01 0.00 | 3.12 3.10", "N2 | 0.85 -1.21 -1.63 | -0.02 0.04 -0.14 | 0.15 0.00 | -2.25 -2.31", "N3 | 0.85 -1.21 1.63 | -0.02 0.04 0.14 | 0.15 0.00 | -2.25 -2.30", "Si3 | 2.41 -1.89 -1.48 | -0.09 0.04 0.07 | 0.03 0.00 | 3.19 3.16", "Si4 | 2.41 -1.89 1.48 | -0.08 0.03 -0.06 | 0.03 0.00 | 3.19 3.16", "Si5 | 0.01 -0.72 -3.00 | -0.03 0.02 -0.08 | 0.05 0.00 | 3.19 3.20", "Si6 | 0.01 -0.72 3.00 | -0.03 0.02 0.08 | 0.05 0.00 | 3.19 3.19", "N4 | 3.27 -1.40 -2.92 | -0.01 0.00 0.02 | 0.00 0.00 | -2.39 -2.38", "N5 | 3.27 -1.41 2.92 | -0.01 -0.01 -0.02 | 0.00 0.00 | -2.39 -2.38"]}, "curves_in_HSE06": {"columns": "x | Q in u½Å | the cell's energy in eV above its own minimum, of C_N–P_Si(-1) | of C_N–P_Si(-2). Brackets mark a point that the curve leaves out, as one charge's electrons are changing their state there or before it, and a dash one that wasn't obtained.", "points": ["-1.62 | -3.63 | 2.353 | –", "-1.20 | -2.68 | 1.416 | (2.995)", "-0.75 | -1.69 | 0.576 | (2.166)", "-0.33 | -0.74 | 0.119 | 1.575", "0.00 | 0.00 | 0.000 | 1.093", "0.25 | 0.56 | 0.077 | 0.701", "0.50 | 1.12 | 0.325 | 0.346", "0.75 | 1.68 | 0.762 | 0.094", "1.00 | 2.24 | 1.397 | 0.000", "1.31 | 2.94 | 2.455 | 0.166", "1.58 | 3.55 | (3.540) | 0.617", "1.86 | 4.18 | (4.643) | 1.413", "2.15 | 4.83 | – | 2.611"]}, "host_crystal": {"primitive_cell_Å": ["0.0000 0.0000 -2.9061", "3.8027 -6.5865 0.0000", "-7.6055 0.0000 0.0000"], "supercell_matrix": [[0, 2, 1], [0, 1, -1], [-4, -1, 0]], "nearest_image_Å": 13.2, "means_over_directions_in_r²SCAN": {"optical_permittivity": 4.02, "static_permittivity": 7.75, "mean_longitudinal_optical_phonon_meV": 130}, "masses_of_one_band_and_valley_in_HSE06": {"electron": {"density_of_states": 0.71, "harmonic_mean": 0.47}, "hole": {"density_of_states": 1.0, "harmonic_mean": 0.96}}}, "notes_on_the_results": {"notes_with_values_in_HSE06_unless_they_name_another_method": ["C_N–P_Si(-1) is never the lowest charge (a negative U), by at least 0.61 eV: 0 and -2 are equal at 4.79 eV from the valence band's edge.", "This C_N–P_Si(-2) lies 0.82 eV above the lowest that was found at that charge, and so is metastable. The level between the two charges' lowest states is at 4.19 eV from the valence band's edge.", "In the search for starts this pair at -2 lay above its separated parts at every Fermi level, so there it isn't bound, and would last only while they can't move.", "In DD-r²SCAN and HISS an atom ended over 0.25 Å from its start, so the values are for another structure than HSE06's.", "In DD-r²SCAN the bound on the hole's barrier holds only on this straight line. Two parabolas with the mean relaxation energy would cross at under half that height, so a bent path may be far lower.", "In DD-r²SCAN and HISS an atom moves by over 0.6 Å, so one straight vibration describes the change only roughly.", "In HISS the level stops moving along the line before it reaches the valence band. An excited state, which an extended curve may follow, or other motions could still take it there, so this doesn't show that holes are captured slowly.", "In HISS the carrier moves to other atoms on the way to the valence band, and the curves follow it. Its first orbital might still reach the band."]}, "run_times": ["HSE06 relaxation and search for lower electronic states in our DFT code, 4 runs (168 atoms): 16 to 33 s each on one H100.", "HSE06 in our DFT code: both charges' relaxations, the points of both curves, and the searches for lower electronic states (168 atoms): 136 s on one H100.", "HSE06 relaxation of the perfect supercell, and band edges in the primitive cell, in our DFT code (168 atoms): 27 s on one H200.", "HSE06 electron–phonon couplings with the band edges in our DFT code (168 atoms): 126 s on one H100.", "DD-r²SCAN in our DFT code: both charges' relaxations, the points of both curves, and the searches for lower electronic states (168 atoms): 266 s on one H100.", "DD-r²SCAN relaxation of the perfect supercell, and band edges in the primitive cell, in our DFT code (168 atoms): 17 s on one H200.", "HISS in our DFT code: both charges' relaxations, the points of both curves, and the searches for lower electronic states (168 atoms): 341 s on one H100.", "HISS relaxation of the perfect supercell, and band edges in the primitive cell, in our DFT code (168 atoms): 37 s on one H200.", "r²SCAN in our DFT code: both charges' relaxations, the points of both curves, and the searches for lower electronic states (168 atoms): 719 s on 32 vCPUs (AMD EPYC 9755).", "r²SCAN relaxation of the perfect supercell, and band edges in the primitive cell, in our DFT code (168 atoms): 12 s on 32 vCPUs (AMD EPYC)."]}